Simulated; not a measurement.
{"formula": "CaPd2GeSi", "space_group": "P4/nmm", "property": "electric field gradients and quadrupole couplings", "method": {"name": "r²SCAN", "program": "our DFT code", "known_error": "In our tests on 74 crystals, 83 quadrupole couplings of various elements lay typically 10% from the measured ones, and within 25% four times in five, though small ones can be far off."}, "notes": ["The gradients are for atoms at rest. Vzz is the tensor's principal value of largest size. A coupling is the size of eQVzz/h, for the isotope's tabulated quadrupole moment Q (Stone, IAEA, INDC(NDS)-0833, 2021). A site's number counts its element's sites in the structure's order."], "caution": "Some of these results are doubtful; see the notes after them.", "structure": {"origin_choice": 2, "cell": {"a": 4.214, "c": 10.194}, "sites": [["Ca", "2c", 0.25, 0.25, 0.2499], ["Pd", "2a", 0.75, 0.25, 0], ["Pd", "2c", 0.25, 0.25, 0.6434], ["Ge", "2b", 0.75, 0.25, 0.5], ["Si", "2c", 0.25, 0.25, 0.8777]], "relaxed_in": "r²SCAN", "starting_structure": "a calculated one from the Open Quantum Materials Database"}, "values": {"sites": {"Ca": {"Vzz_1e21_V_per_m2": 1.14, "asymmetry": 0.0, "Vzz_axis": "along c", "isotope": "43Ca", "quadrupole_coupling_size_MHz": 1.12, "highest_NQR_line_MHz": 0.241}, "Pd1": {"Vzz_1e21_V_per_m2": 4.49, "asymmetry": 0.0, "isotope": "105Pd", "quadrupole_coupling_size_MHz": 71.7, "highest_NQR_line_MHz": 21.5}, "Pd2": {"Vzz_1e21_V_per_m2": -2.85, "asymmetry": 0.0, "isotope": "105Pd", "quadrupole_coupling_size_MHz": 45.6, "highest_NQR_line_MHz": 13.7}, "Ge": {"Vzz_1e21_V_per_m2": -9.99, "asymmetry": 0.0, "isotope": "73Ge", "quadrupole_coupling_size_MHz": 47.3, "highest_NQR_line_MHz": 7.89}, "Si": {"Vzz_1e21_V_per_m2": -1.01, "asymmetry": 0.0}}}, "ground_state": {"method": "r²SCAN", "program": "our DFT code", "energy_above_hull_meV_per_atom": 35, "magnetic_order": "none"}, "repeats": [{"of": "a calculation of field gradients", "report": ["Electric field gradients at Ca, by VASP in r²SCAN, for the crystal at rest. Vzz is the tensor's principal value of largest size, in 10²¹ V/m², and η its asymmetry. C_Q is the size of eQVzz/h, for ⁴³Ca, which has spin 7/2 and Q = −40.8 mb. Every atom is held where it was in our DFT code's calculation of the field gradients.", "Ca: Vzz = +1.11 along c and η = 0, so ⁴³Ca has C_Q = 1.09 MHz and its highest NQR line at 0.234 MHz.", "Vzz at other sites: Pd1 +4.68, Pd2 −3.14, Ge −9.34, Si −1.04.", "In our tests in r²SCAN, gradients of over 10²¹ V/m² differed between the two codes by 2.5% in the median, and by 14% or more at one site in ten.", "The number of sites follows from the structure, which the repeat holds, so it isn't checked."]}], "notes_on_the_results": {"notes": ["The gradient at Pd1 and Pd2 is what is left of large parts that cancel. In our repeats of gradients over 0.3 × 10²¹ V/m² that passed our other checks, our DFT code's and VASP's sizes differed by over a quarter at 3 of 36 sites of Pd and 12 of 55 of Pt.", "At Pd1, Pd2, Ge and Si, a coarser mesh of k-points may change the gradient by up to a quarter, or by 0.04 × 10²¹ V/m² where it is small.", "The remaining notes are on the crystal's structure and ground state.", "The crystal lies 35 meV per atom above another structure of this formula, one built by analogy with a form of CePd₂GeSi, in space group I4mm."]}, "run_times": {"this_property": ["Our DFT code, r²SCAN single point with electric field gradients (10 atoms, 2,250 k-points): 18 s on 16 vCPUs (Intel Xeon).", "Our DFT code, r²SCAN single point with electric field gradients (10 atoms, 1,024 k-points): 21 s on 4 vCPUs (Intel Xeon).", "Together these used 6.2 vCPU-minutes."]}}